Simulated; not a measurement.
{"formula": "Sr2CoReO6", "space_group": "P2_1/c", "property": "magnetic ordering temperature, exchange couplings and magnons", "method": {"name": "r²SCAN+U (U = 2.3 eV on Co) fit to collinear orders' energies, with a classical Monte Carlo", "program": "The DFT code and UppASD 6.0.2", "known_error": "On oxides and fluorides with a U it was mostly too low, and came within a quarter of the measured ordering temperature for 7 of 9 in our first test but only 1 of 11 in a second, where it gave 0.1 to 2 times the measured one, and it was far too high for a ferromagnetic iodide."}, "notes": ["The couplings are from the energies of collinear orders, with the relaxed crystal held. 25 runs were made, in cells of up to 40 atoms. The k-meshes have 36 to 72 points.", "In a ferrimagnet the Curie–Weiss temperature describes only the susceptibility far above the transition, and says little about the transition itself.", "The Curie–Weiss temperature is much rougher than an ordering temperature, and can have the wrong sign where couplings compete.", "A coupling's neighbours are the number of such pairs that an atom of its first site has, on average.", "With a U the couplings and magnons may still be too strong. Classical spins order too low, which can hide that in the temperature.", "The values leave out spin–orbit coupling.", "The remaining notes are on the crystal's structure and ground state.", "The ground state's two gaps alone don't show whether spin–orbit coupling has inverted the bands.", "The magnetic orders were compared without spin–orbit coupling, which is strong on Re, and can change which is lowest.", "r²SCAN+U can choose the wrong magnetic order, or give one to a crystal that really has none."], "caution": "Some of these results are doubtful; see the notes after them.", "structure": {"cell": {"a": 5.581, "b": 5.583, "c": 9.678, "beta": 124.88}, "sites": [["Sr", "4e", 0.2535, 0.0179, 0.7504], ["Co", "2a", 0, 0, 0], ["Re", "2d", 0.5, 0, 0.5], ["O", "4e", 0.2118, 0.0056, 0.2603], ["O", "4e", 0.2608, 0.7129, 0.0218], ["O", "4e", 0.3105, 0.2316, 0.0257]], "relaxed_in": "r²SCAN+U (U = 2.3 eV on Co)", "starting_structure": "a calculated one from the Materials Project"}, "values": {"curie_temperature_K": 82, "mean_field_temperature_K": 131, "curie_weiss_temperature_K": -117, "model_keeps_the_order": true, "magnon_bandwidth_meV": 85, "spin_wave_stiffness_meV_Å2": 120, "exchange_stiffness_pJ_per_m": 0.78, "mean_spins_with_what_they_induce_μB": {"Co": 3.0, "Re": 1.0}, "chief_couplings": [{"pair": "Co–Re", "distance_Å": 3.95, "neighbours": 2, "spins": "opposed", "J_meV": -11.3}, {"pair": "Co–Re", "distance_Å": 3.95, "neighbours": 2, "spins": "opposed", "J_meV": -2.2}, {"pair": "Co–Re", "distance_Å": 3.97, "neighbours": 2, "spins": "opposed", "J_meV": -4.8}, {"pair": "Co–Co", "distance_Å": 7.89, "neighbours": 2, "spins": "parallel", "J_meV": -4.7}, {"pair": "Re–Re", "distance_Å": 7.89, "neighbours": 2, "spins": "parallel", "J_meV": 1.4}]}, "ground_state": {"method": "r²SCAN+U", "program": "dft", "energy_above_hull_meV_per_atom": 0, "magnetic_order": "ferrimagnetic"}, "notes_on_the_results": {"notes": ["They are fitted to E = −Σ J e·e over pairs of unit vectors, so a positive J favours parallel spins. There are 16 couplings, out to 7.9 Å, which take in those of longer bonds. Of the couplings, 11 are too small to tell from none, and taken as none. The fit has no separate term for 5 bonds within that reach, the shortest at 6.85 Å, so their couplings are either missing or taken in by others. The fit misses the energies by 0.96 meV per spin, where those energies span 39 meV per spin. With only 7 of the couplings it misses by 2.0, so the others may be standing in for something else, and the results are rough.", "All of one atom's couplings add up to: Co +27.1, Re +39.5 meV. In such a sum each counts as positive where it favours this order. In the model, parallel spins lie 37 meV per spin above this order, with the structure held.", "In the model this order is stable against every small turn, so no spiral, canting or other order lies lower.", "The magnons are from linear spin-wave theory without anisotropy. Their stiffness is the geometric mean of three principal values that run from 110 to 150 meV Å².", "With the same couplings, quantum spins that all had one S would have mean-field and Curie–Weiss temperatures (S + 1)/S times as large as these classical ones. But the model's moments differ in size, and if the real spins do too, no such factor holds.", "The remaining notes are on the crystal's structure and ground state.", "The lowest calculated mixture of competing phases rests on the fitted energy of Co, with which that metal's compounds are usually off by 0.1 eV for each of its atoms, and seldom by over 0.3. Alloys and other metal-rich compounds of Co are left out in r²SCAN+U, and one of them might lower the mixture.", "The crystal has moments on Re, which has no U, and in our tests on such compounds so narrow a gap in r²SCAN+U was typically a seventh of HSE06's."]}, "run_times": {"this_property": ["r²SCAN+U single point, 25 runs (spin-polarised): from 11 s (20 atoms, 72 k-points) to 2.1 min (40 atoms, 48 k-points) on 16 vCPUs (AMD EPYC), summing to 20 min.", "UppASD, classical Heisenberg Monte Carlo temperature scan with the model's ground state and spin waves (4 spins and 16 couplings per cell, supercells of some thousands of spins): 14 s on 16 vCPUs (Intel Xeon).", "Together these used 5.4 vCPU-hours."]}}